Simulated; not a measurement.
{"formula": "Ba2PuO5", "space_group": "C2/c", "property": "electric field gradients and quadrupole couplings", "method": {"name": "r²SCAN+U (U = 1 eV on Pu)", "program": "dft", "known_error": "In our tests on 74 crystals, none a known magnet or with a U, 83 quadrupole couplings lay typically 10% from the measured ones, but small ones can be far off, and in four salts with nearly degenerate d orbitals Fe's Mössbauer splittings were mostly 1.6 to 3 times too large."}, "notes": ["The gradients are for atoms at rest. Vzz is the tensor's principal value of largest size. A coupling is the size of eQVzz/h, for the isotope's tabulated quadrupole moment Q (Stone, IAEA, INDC(NDS)-0833, 2021). A site's number counts its element's sites in the structure's order.", "Spin–orbit coupling is left out, which can move the gradients at and beside Pu. In our tests it moved some heavy elements' by next to nothing, and Bi's in Bi₂Se₃ by over half.", "The gradients are those of the magnetic state, whose order, uneven filling of the orbitals or slight distortion can give a site a gradient or an asymmetry that the structure's symmetry forbids. Where it makes a site's atoms differ, the largest is given. An NQR line leaves out the hyperfine field of that order, which would split it.", "The remaining notes are on the crystal's structure and ground state.", "With spin–orbit coupling a gap in r²SCAN+U is usually too narrow, so it needn't be nearer the real one than the gap without.", "r²SCAN+U can choose the wrong magnetic order, or give one to a crystal that really has none."], "caution": "Some of these results are doubtful; see the notes after them.", "structure": {"cell": {"a": 12.141, "b": 5.948, "c": 8.453, "beta": 109.58}, "sites": [["Ba", "8f", 0.1656, 0.4618, 0.3306], ["Pu", "4a", 0, 0, 0], ["O", "4e", 0, 0.118, 0.25], ["O", "8f", 0.128, 0.2153, 0.0316], ["O", "8f", 0.1295, 0.2369, 0.5937]], "relaxed_in": "r²SCAN+U (U = 1 eV on Pu)", "starting_structure": "a calculated one from the Alexandria database"}, "values": {"sites": {"Ba": {"Vzz_1e21_V_per_m2": 10.9, "asymmetry": 0.47, "isotope": "137Ba", "quadrupole_coupling_size_MHz": 61.9, "highest_NQR_line_MHz": 32.1}, "Pu": {"Vzz_1e21_V_per_m2": null}, "O1": {"Vzz_1e21_V_per_m2": 2.25, "asymmetry": 0.21, "Vzz_axis": "at 19° to its shortest bond (to Pu)", "isotope": "17O", "quadrupole_coupling_size_MHz": 1.39, "highest_NQR_line_MHz": 0.415}, "O2": {"Vzz_1e21_V_per_m2": 4.32, "asymmetry": 0.39, "Vzz_axis": "towards a neighbouring Pu", "isotope": "17O", "quadrupole_coupling_size_MHz": 2.68, "highest_NQR_line_MHz": 0.781}, "O3": {"Vzz_1e21_V_per_m2": 3.85, "asymmetry": 0.71, "Vzz_axis": "towards a neighbouring Pu", "isotope": "17O", "quadrupole_coupling_size_MHz": 2.38, "highest_NQR_line_MHz": 0.662}}}, "ground_state": {"method": "r²SCAN+U", "program": "dft", "energy_above_hull_meV_per_atom": 0, "magnetic_order": "antiferromagnetic", "kind_of_order_is_decided_in_this_method": false}, "notes_on_the_results": {"notes": ["In 10²¹ V/m², Vzz comes out as −33.1 (asymmetry 0.97) at Pu. That isn't given as a value, since the f shell may be partly filled, and this calculation can't be relied on for which of its orbitals are filled.", "By Löwdin's projections, O1's p orbital along the axis of Vzz holds 1.55 electrons, and the two across it 1.63 each on average; O2's p orbital along the axis of Vzz holds 1.48 electrons, and the two across it 1.62 each on average; O3's p orbital along the axis of Vzz holds 1.52 electrons, and the two across it 1.64 each on average. These counts move charge from anions to cations, so they compare only between sites with like neighbours, and to about 0.03 electron. In our tests an imbalance of under 0.2 electron followed the gradient poorly.", "Where the asymmetry is near 1, Vzz's sign and axis say little.", "The remaining notes are on the crystal's structure and ground state.", "The ground state's moments on plutonium are the spins alone, without the orbital moments that spin–orbit coupling brings. The real moments on plutonium, and their order, may be quite different, or they may vanish.", "The magnetic order is undecided, since the lowest states are too close to rank with confidence.", "The gap depends on the order: in r²SCAN+U and on the same k-points, another state, with a net moment of 2.0 μB per formula unit, has a gap that is 0.11 eV narrower.", "The electrons with a U may settle in several states, and this is the lowest that a search found in this cell.", "The ground state's band edges weren't searched for again with spin–orbit coupling, so its gap with that may be too wide."]}, "run_times": {"this_property": ["r²SCAN+U single point with electric field gradients (32 atoms, 120 k-points, spin-polarised): 2.6 min on 16 vCPUs (Intel Xeon).", "r²SCAN+U single point (32 atoms, 120 k-points, spin-polarised): 2.6 min on 16 vCPUs (Intel Xeon).", "Together these used 84 vCPU-minutes."]}}